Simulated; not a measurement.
{"formula": "Pd6AgAu5", "space_group": "Cmmm", "property": "optical response and colour of a metal", "method": {"name": "r²SCAN", "program": "dft", "known_error": "In our tests on 21 metals, its reflectance near 633 nm missed the measured one by 4 percentage points in the median, but by 19 to 28 in copper, TiN and AuAl₂, and in an earlier test by 38 in VN."}, "notes": ["The spectrum is that of independent particles, without local fields or spin–orbit coupling. The free electrons' damping isn't calculated, but taken as 0.1 eV. The transitions between bands are smeared by 0.1 eV, and their lifetimes, which would smooth peaks and dips, are left out.", "A reflectance is a flat surface's at normal incidence, and the colour is that of its mirror reflection in daylight. They and ε are means over polarisations. The film is free-standing and has that mean ε, and the sunlight is AM1.5G. The sphere is far smaller than the wavelength, and a value for a range is a mean over photon energy.", "r²SCAN puts the filled d bands of Au too high, so any transitions from them begin too low, in a true metal by some tenths of an eV.", "The lowest plasmon is taken as the first energy at which ε₁ rises through zero with an ε₂ under 2, or under 5 if that zero is sharp."], "caution": "The crystal's structure or ground state is in some doubt; see the notes after the results.", "values": {"unscreened_plasma_energy_of_free_electrons_eV": 5.61, "least_unscreened_plasma_energy_over_polarisations_eV": 5.51, "polarisation_of_plasmon_and_onset": "none, as they are those of the mean ε", "lowest_plasmon_eV": null, "interband_onset_eV": null, "reflectance_percent": {"450 nm": 52, "550 nm": 60, "633 nm": 65, "650 nm": 65}, "permittivity_at_633_nm": {"ε1": -9.9, "ε2": 17}, "interband_ε2": {"0.5 eV": 30, "0.75 eV": 23, "1 eV": 23, "1.25 eV": 26, "1.5 eV": 25, "2 eV": 15, "3 eV": 9.4, "5 eV": 4.6}, "plasmonic_quality_−ε1/ε2_at_633_nm": 0.6, "colour_CIELAB": {"L*": 82, "a*": 1, "b*": 8, "C*": 8}, "sunlight_absorbed_by_an_opaque_piece_percent": 34, "daylight_through_a_10_nm_film_percent": 30, "width_of_hyperbolic_range_eV": 0.0, "absorption_of_a_small_sphere_in_water_um2_per_um3": {"400 to 700 nm": 22, "700 to 1350 nm": 5.0}, "mean_interband_ε2_from_800_to_2500_nm": 25}, "structure": {"cell": {"a": 4.485, "b": 13.455, "c": 6.471}, "sites": [["Pd", "4k", 0, 0, 0.2502], ["Pd", "8n", 0, 0.3324, 0.2502], ["Ag", "2b", 0.5, 0, 0], ["Au", "2c", 0.5, 0, 0.5], ["Au", "4i", 0, 0.1657, 0], ["Au", "4j", 0, 0.1655, 0.5]], "relaxed_in": "r²SCAN", "starting_structure": "a calculated one from the Alexandria database"}, "ground_state": {"method": "r²SCAN", "program": "dft", "energy_above_hull_meV_per_atom": 28, "magnetic_order": "none"}, "notes_on_the_results": {"notes": ["The free electrons' plasma energy is 5.61 eV (5.5 along a, 5.7 along b and 5.6 along c). The mean ε₁ first rises through zero at 5.29 eV, but with an ε₂ of 4.4 that is too damped to count as a plasmon. With such a loss a zero counts only if its width is under a fifth of its energy, and this one's width is more than that energy. The mean ε has no plasmon up to 24 eV.", "The mean ε₂ of the transitions between bands is already over 1 at 0.3 eV, the lowest energy that is looked at, so no onset is given.", "The absorption of a small sphere of it in water has no strong, clear peak between 0.5 and 5 eV, but rises to 79 μm² per μm³ by 5 eV. The sphere's plasmon needs ε₁ near −3.5 and a small ε₂.", "From 5.25 eV to 5.33 eV, ε₁ is negative for one polarisation and positive for another. But to count as hyperbolic it has to be larger in size than ε₂ in both, and no such range is 0.05 eV wide. Within that stretch it comes nearest at 5.28 eV, where ε is −0.01 + 4.3i along a, −0.05 + 4.4i along b and 0.05 + 4.4i along c.", "The remaining notes are on the crystal's structure and ground state.", "Started from a learned potential's guess instead, DFT relaxes the crystal into another form, with space group Cmmm and 16.13 Å³ per atom, which is 13 meV per atom lower.", "Another structure of this formula, one from Alexandria in space group P2/m, lies 15 meV per atom below the crystal."]}, "run_times": {"this_property": ["r²SCAN single point with independent-particle optics (12 atoms, 320 k-points, 80-point k-mesh for the optics, 202 bands, k·p interpolation between the k-points): 3.3 min on 4 vCPUs (Intel Xeon)."]}}